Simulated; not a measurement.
{"formula": "Mn(BH4)2", "space_group": "P-4n2", "property": "effective masses", "method": {"name": "r²SCAN without spin–orbit coupling or phonons, as the bare bands' conductivity masses, averaged over each edge's carriers at 300 K", "program": "The DFT code and BoltzTraP2 26.3.1", "known_error": "We have no test on magnets or on bands as narrow as its electrons' and holes', whose masses depend strongly on the functional, and whose real carriers often hop as small polarons."}, "notes": ["A carrier's mass is the harmonic mean over directions.", "The distance to the next band is the least at one k-point, among the states within 0.1 eV of the edge.", "The moments are held in their order, which a real crystal may have lost at 300 K. Another order, even of nearly the same energy, can halve or double a heavy mass.", "The remaining notes are on the crystal's structure and ground state.", "The measured crystal that matches it was made under high pressure, and may be only metastable at normal pressure.", "A real form can lie above another if it is made at high pressure or temperature. DFT can also misrank two forms, as r²SCAN puts rutile above anatase, and hcp Co above bcc.", "r²SCAN can choose the wrong magnetic order, or give one to a crystal that really has none."], "caution": "The crystal's structure or ground state is in some doubt; see the notes after the results.", "structure": {"cell": {"a": 5.552, "c": 5.908}, "sites": [["Mn", "2a", 0, 0, 0], ["B", "4f", 0.2503, 0.2497, 0.25], ["H", "8i", 0.0356, 0.2188, 0.2848], ["H", "8i", 0.1411, 0.6714, 0.9149]], "relaxed_in": "r²SCAN", "starting_structure": "a measured one from the Crystallography Open Database"}, "values": {"electron_mass_mₑ": 3.2, "electron_masses_by_direction_mₑ": {"in the ab plane": 3.4, "along c": 2.8}, "electron_density_of_states_mass_mₑ": 2.7, "effective_density_of_conduction_states_at_300_K_per_cm3": 1.1e+20, "conduction_bottom_at": "Γ", "distance_to_the_next_conduction_band_of_its_spin_eV": 0.36, "hole_mass_mₑ": 8.5, "hole_masses_by_direction_mₑ": {"in the ab plane": 6.4, "along c": 27}, "hole_density_of_states_mass_mₑ": 6.4, "effective_density_of_valence_states_at_300_K_per_cm3": 4.1e+20, "valence_top_at": "A", "distance_to_the_next_valence_band_of_its_spin_eV": 0.14}, "ground_state": {"method": "r²SCAN", "program": "dft", "energy_above_hull_meV_per_atom": 6, "magnetic_order": "antiferromagnetic"}, "notes_on_the_results": {"notes": ["The remaining notes are on the crystal's structure and ground state.", "The crystal lies 6 meV per atom above another structure of this formula, one from the Materials Project in space group I4_1/acd.", "Without a U, the gap in r²SCAN of a compound with moments on an open d shell can be several times too narrow."]}, "run_times": {"this_property": ["r²SCAN single point with band energies, 4 runs (22 atoms, 200 k-points, spin-polarised): from 14 s (bands at 51 k-points) to 28 s (bands at 320 k-points) on 16 vCPUs (AMD EPYC), summing to 81 s.", "BoltzTraP2, band interpolation and Boltzmann transport (22 atoms, 12 bands, 240 irreducible k-points): 8 s on 4 vCPUs (Intel Xeon).", "Together these used 22 vCPU-minutes."]}}